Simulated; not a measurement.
{"formula": "Y2GeSi2", "space_group": "Immm", "property": "Bader charges", "method": {"name": "r²SCAN, with Bader's analysis of the density", "program": "our DFT code", "known_error": "In our tests on over 100 crystals, our DFT code's and VASP's mean charges of an element differed by 0.01 e in the median, and by about 0.3 e at most, in perchlorates, where our DFT code's match a calculation with all the electrons."}, "notes": ["A Bader charge is not an oxidation state: in a salt it's usually smaller, and in an alloy it also counts how the atoms share the space.", "Our own script averages the atoms' charges, and gives any maximum of the density on a bond between two like atoms of a non-metal or metalloid to those atoms.", "Electrons between the atoms, as in an electride, count as an atom's unless the density has a maximum there."], "values": {"mean_charges_e": {"Y": 1.6, "Ge": -0.75, "Si": -1.23}, "mean_basin_volumes_Å3": {"Y": 15.9, "Ge": 23.6, "Si": 24.1}}, "structure": {"cell": {"a": 4.017, "b": 6.148, "c": 8.399}, "sites": [["Y", "4i", 0, 0, 0.2752], ["Ge", "2b", 0, 0.5, 0.5], ["Si", "4g", 0, 0.3063, 0]], "relaxed_in": "r²SCAN", "starting_structure": "a calculated one from the Alexandria database"}, "ground_state": {"method": "r²SCAN", "program": "our DFT code", "energy_above_hull_meV_per_atom": 49, "magnetic_order": "none"}, "run_times": {"this_property": ["Our DFT code, r²SCAN single point with Bader charges (5 atoms, 768 k-points): 16 s on 4 vCPUs (Intel Xeon)."]}}